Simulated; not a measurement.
{"formula": "MnRu", "space_group": "Pm-3m", "property": "Mössbauer parameters", "of": {"nucleus": "99Ru"}, "method": {"name": "r²SCAN", "program": "dft", "known_error": "In our tests its isomer shifts missed 11 measured ones by 0.06 mm/s on average, of a range of 1.9."}, "notes": ["The parameters are for atoms at rest. Velocities are for the γ ray of 89.4 keV.", "The hyperfine field rests on the calculated magnetic order, leaves out its orbital and dipolar parts, which can be as large, and isn't given as a value. In our tests on two oxides, with parallel spins, it was 0.9 and 2.9 times the measured one.", "The isomer shift is against Ru metal, from the density at the nucleus by a straight line that is fitted to the measured shifts of 11 sites. Four of those are complex ions, which we calculated in salts of our own choice.", "The remaining notes are on the crystal's structure and ground state.", "r²SCAN can give a metal moments that are too large, or that the real one lacks, and can choose the wrong order.", "r²SCAN's large moments on Mn made several metals' volumes over 5% too large in our tests."], "caution": "The crystal's structure or ground state is in some doubt; see the notes after the results.", "structure": {"cell": {"a": 2.994}, "sites": [["Mn", "1a", 0, 0, 0], ["Ru", "1b", 0.5, 0.5, 0.5]], "relaxed_in": "r²SCAN", "starting_structure": "a calculated one from the Alexandria database"}, "values": {"sites": {"Ru": {"isomer_shift_mm_per_s": -0.1, "quadrupole_coupling_mm_per_s": 0, "contact_hyperfine_field_T": null}}}, "ground_state": {"method": "r²SCAN", "program": "dft", "energy_above_hull_meV_per_atom": 0, "magnetic_order": "ferromagnetic"}, "notes_on_the_results": {"notes": ["At Ru the calculation gives a contact hyperfine field of −43.0 T, counted as positive along the crystal's net spin moment.", "By Löwdin's projections, Ru's d orbitals hold 7.47 electrons. These counts move charge from anions to cations, so they compare only between sites with like neighbours, and to about 0.03 electron.", "The remaining notes are on the crystal's structure and ground state.", "The crystal's relaxation moved far from the starting structure.", "The crystal's relaxation began in space group Pmma with 4 atoms in the primitive cell, and ended within 0.03 Å of the higher symmetry of space group Pm-3m."]}, "run_times": {"this_property": ["r²SCAN single point with electric field gradients, 2 runs (4 atoms, spin-polarised): 24 s (7,056 k-points) and 56 s (17,576 k-points) on 16 vCPUs (AMD EPYC).", "r²SCAN single point (4 atoms, 3,872 k-points, spin-polarised): 77 s on 4 vCPUs (Intel Xeon).", "Together these used 26 vCPU-minutes."]}}